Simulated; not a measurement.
{"formula": "TiBe2", "space_group": "Fd-3m", "property": "Bader charges", "method": {"name": "r²SCAN, with Bader's analysis of the density", "program": "our DFT code", "known_error": "In our tests on over 100 crystals, our DFT code's and VASP's mean charges of an element differed by 0.01 e in the median, and by about 0.3 e at most, in perchlorates, where our DFT code's match a calculation with all the electrons."}, "notes": ["A Bader charge is not an oxidation state: in a salt it's usually smaller, and in an alloy it also counts how the atoms share the space.", "Our own script averages the atoms' charges, and gives any maximum of the density on a bond between two like atoms of a non-metal or metalloid to those atoms.", "Electrons between the atoms, as in an electride, count as an atom's unless the density has a maximum there.", "The remaining notes are on the crystal's structure and ground state.", "r²SCAN can give a metal moments that are too large, or that the real one lacks, and can choose the wrong order."], "structure": {"origin_choice": 2, "cell": {"a": 6.432}, "sites": [["Ti", "8a", 0.125, 0.125, 0.125], ["Be", "16d", 0.5, 0.5, 0.5]], "relaxed_in": "r²SCAN", "starting_structure": "a calculated one from the Materials Project"}, "values": {"mean_charges_e": {"Ti": 0.99, "Be": -0.5}, "mean_basin_volumes_Å3": {"Ti": 11.6, "Be": 10.8}}, "ground_state": {"method": "r²SCAN", "program": "our DFT code", "energy_above_hull_meV_per_atom": 0, "magnetic_order": "ferromagnetic"}, "run_times": {"this_property": ["Our DFT code, r²SCAN single point with Bader charges (6 atoms, 11×11×11 k-mesh, spin-polarised): 16 s on 4 vCPUs (AMD EPYC)."]}}